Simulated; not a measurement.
{"formula": "La6Mg3Zn", "space_group": "P2_1/m", "property": "plasma frequency and Fermi velocity", "method": {"name": "r²SCAN", "program": "The DFT code and BoltzTraP2 26.3.1", "known_error": "In our tests on 28 metals, its plasma frequencies missed the measured ones by 13% in the median and were mostly too high, most of all in the magnets Fe and FeSn, at 1.7 and 2.6 times the measured."}, "notes": ["BoltzTraP2 interpolated the bands from 1812 irreducible k-points. The sums over the Fermi surface are at 300 K, without spin–orbit coupling. The plasma frequency is Drude's, unscreened. All electrons are taken to have one mean free path λ, which isn't calculated. Correlations that make electrons heavier are left out.", "These are the figures of the magnetic order that is given, and can change much with that order."], "caution": "The crystal's structure or ground state is in some doubt; see the notes after the results.", "structure": {"cell": {"a": 9.607, "b": 5.576, "c": 12.431, "beta": 109.67}, "sites": [["La", "2e", 0.0406, 0.25, 0.4157], ["La", "2e", 0.2621, 0.25, 0.0033], ["La", "2e", 0.3515, 0.25, 0.3486], ["La", "2e", 0.4205, 0.25, 0.6402], ["La", "2e", 0.6425, 0.25, 0.1889], ["La", "2e", 0.8301, 0.25, 0.83], ["Mg", "2e", 0.1041, 0.25, 0.7191], ["Mg", "2e", 0.7324, 0.25, 0.5205], ["Mg", "2e", 0.9656, 0.25, 0.1272], ["Zn", "2e", 0.5421, 0.25, 0.9156]], "relaxed_in": "r²SCAN", "starting_structure": "a calculated one from the Alexandria database"}, "values": {"plasma_frequency_eV": 1.57, "rms_fermi_velocity_1e5_m_per_s": 1.74, "resistivity_times_mean_free_path_1e-16_ohm_m2": 37.9, "lowest_plasma_frequency_eV": 1.34, "highest_plasma_frequency_eV": 1.88, "resistivity_times_mean_free_path_along_best_axis_1e-16_ohm_m2": 27.7, "resistivity_times_mean_free_path_along_worst_axis_1e-16_ohm_m2": 50.0, "spin_polarisation_of_current_percent": 5}, "ground_state": {"method": "r²SCAN", "program": "dft", "energy_above_hull_meV_per_atom": 34, "magnetic_order": "ferromagnetic", "kind_of_order_is_decided_in_this_method": false}, "notes_on_the_results": {"notes": ["The plasma frequency is 1.88 eV along b, 1.43 at 17° from [101] and 1.34 at 2° from [10−1], with a root mean square of 1.57.", "The resistivity times λ is 27.7 × 10⁻¹⁶ Ω m² along b, 43.4 at 17° from [101] and 50.0 along [10−1], with a harmonic mean of 37.9.", "The mean plasma frequency is 1.14 eV for the majority spin and 1.08 eV for the minority spin, which add in squares. In these sums the two spins have 0.50 and 0.47 states per eV and atom, with root-mean-square velocities of 1.76 and 1.72 × 10⁵ m/s. With one relaxation time, the current's spin polarisation is 5%, in favour of the majority spin.", "The remaining notes are on the crystal's structure and ground state.", "The magnetic order is undecided, since the lowest states are too close to rank with confidence. DFT often gives a metal weak moments that the real one lacks, so this one's may not be real."]}, "run_times": {"this_property": ["r²SCAN single point with band energies, 12 runs (20 atoms, 144 k-points, spin-polarised): from 2.9 min to 10 min (both of those: bands at 604 k-points) on 16 vCPUs, summing to 71 min.", "BoltzTraP2, band interpolation and Boltzmann transport, 5 runs (20 atoms): from 4 s (30 bands, 39 irreducible k-points) to 19 s (32 bands, 1,812 irreducible k-points) on 4 vCPUs (Intel Xeon), summing to 39 s.", "Together these used 19 vCPU-hours."]}}